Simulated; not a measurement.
{"subject": "Diffusion of one Na adatom on bare AlN(10-10)", "series": ["Adatoms on bare AlN(10-10), in which the adatom changes", "Na adatoms on bare faces of compounds and semiconductors, in which the substrate changes"], "substrate": "The cell has Al₄₈N₄₈ and one adatom, in 10.56 × 9.95 Å at 118°, and is 24.4 Å high. The slab was cut from the bulk crystal, with 4 bilayers and a bare, relaxed back. The lowest 2 are held. Its lattice constants are r²SCAN+rVV10's. The clean slab was relaxed in each semilocal method, also from one random shake, which found nothing lower by over 0.02 eV.", "method": {"r²SCAN+rVV10": "Plane-wave PAW in the DFT code, with a cutoff of 510 eV (the middle of a smooth one), 2 × 2 k-points centred on Γ, Gaussian smearing of 0.01 eV extrapolated to zero, and a dipole correction. Spin is collinear, with a free moment. Each site and saddle is converged to 0.03 eV/Å on DFT's own forces, and each saddle's DFT curvature along its path is negative or nearly zero, unless a doubt says otherwise. Forces had an SCF tolerance of 1e-6 eV an atom, which is looser than the default. Each energy had the default, and the program's search for lower electronic states.", "rev-vdW-DF2": "Converged in the same way in the same cell, with a cutoff of 510 eV. Its points began at r²SCAN+rVV10's, and it had no search of its own for other sites or paths.", "PBEsol": "Converged in the same way in the same cell, with a cutoff of 510 eV. Its points began at r²SCAN+rVV10's, and it had no search of its own for other sites or paths.", "HSE06+D3(BJ)": "Single points on r²SCAN+rVV10's structures, at 510 eV, with the search for lower electronic states. D3 has its published weights, under which its coefficients can jump along a path, so the barriers are HSE06's without it. Only each route's highest saddle was repeated.", "search": "The learned potential PET-MAD-S v1.6.0 and then PET-OMat-S v1.0.0, corrected to this case's 57 r²SCAN+rVV10 points, proposed the structures. From 14 unlike places it found 2 sites and traced 4 paths between sites. Exchange with the surface's atoms isn't covered. Every energy here is DFT's, but which sites a saddle joins, and the stability of each point in other directions, rest on that corrected potential. One more round let routes stop at minima beneath the surface that lie above the lowest site, and gave no clearly lower route on the corrected potential.", "left_out": "The energies have no zero-point or thermal part, and no spin–orbit coupling. The cell is neutral, and the surface has no defects but those named."}, "known_errors": ["Against 87 measured barriers on flat faces, mostly of metals, r²SCAN+rVV10's median error is 26% (0.08 eV), more often too high than too low, which misses our mark of 20%. Between cases that share an adatom or a substrate and differ by over 0.1 eV, it has the right order in 169 of 186 pairs, with a mean error of 47% of the mean difference. The measurements have errors too, and those of different laboratories sometimes differ severalfold. Only 9 of them aren't on metals (Ge(001), Si(001), TiO2(110), graphene), and there the median error is 31% (0.09 eV), or 26% in PBEsol.", "Against 26 measured adsorption energies of metal atoms, nearly all on metals, r²SCAN+rVV10's median error is 26% (0.53 eV; always guessing the measured median gives 15%), and it binds too strongly in 21. That misses our mark of 10%.", "A harder search from other starts, begun on another potential, was made for 19 random cases of this sort (4 slower ones, on the less symmetric faces above all, had not ended, and may do worse). It changed 1 of 18 barriers by over 0.03 eV (+0.12 eV), and 3 more had a value in only one of the searches. Rearranged structures are only met by chance, and it met one over 0.1 eV below the usual search's lowest in 4 of those cases. In one its lowest site was 0.1 eV (3%) lower.", "Thicker or wider slabs of this sort weren't tried with an adatom."], "meanings": "An adsorption energy is from the clean slab and the free atom, and is negative where the atom binds. A barrier for hopping is the highest saddle on the lowest route that was found from the adatom's lowest site to a copy of it, less that site's energy. A structure counts as rearranged, and not as a site, if an atom of the slab has left its place, or if the adatom lies over 2 Å below where it would touch the slab from above (by covalent radii).", "energies_eV": {"barrier for hopping, in the easiest direction": {"r²SCAN+rVV10": 0.041, "rev-vdW-DF2": 0.044, "PBEsol": 0.063}, "barrier for hopping, in any other direction": {"r²SCAN+rVV10": 0.801, "rev-vdW-DF2": 0.672, "PBEsol": 0.724, "HSE06": 0.717}, "adsorption energy": {"r²SCAN+rVV10": -1.475, "rev-vdW-DF2": -1.309, "PBEsol": -1.353, "HSE06+D3(BJ)": -1.452}}, "not_found": ["HSE06 has no barrier for hopping in the easiest direction, as it puts the saddle's structure 0.006 eV below the site's."], "agreement_between_methods": ["The barrier for hopping spans 0.022 eV among these 3 methods, or 45% of their mean size.", "The adsorption energy spans 0.166 eV among these 4 methods, or 12% of their mean size.", "They agree on the sign of each energy that more than one of them gives."], "rates_per_second": {"about": "At 25, 100, 250 and 400 °C, for crossing one copy of that saddle from the site that its barrier counts from, by transition-state theory with no tunnelling or recrossing. Every method takes r²SCAN+rVV10's prefactors, which treat the adatom alone, on a held slab, as a quantum harmonic oscillator. The prefactors haven't been checked against measurements, and an error of 0.1 eV in a barrier changes a rate 49-fold at 25 °C and 5.6-fold at 400 °C.", "hopping, in the easiest direction": {"prefactor": "2.3e12, 2.3e12, 2.3e12, 2.3e12 (from vibrations of 2.7, 3.4 and 6.2 THz at the site, and 3.8 and 6.6 THz across the saddle)", "note": "The barrier is under 3 kT from 25 °C in r²SCAN+rVV10, rev-vdW-DF2 and PBEsol. The motion is then no longer by separate hops, and the rate is only a scale.", "r²SCAN+rVV10": "4.6e11, 6.3e11, 9.1e11, 1.1e12", "rev-vdW-DF2": "4.1e11, 5.8e11, 8.5e11, 1.1e12", "PBEsol": "1.9e11, 3.2e11, 5.6e11, 7.6e11", "fastest_over_slowest": "2.4, 2, 1.6, 1.5"}, "hopping, in any other direction": {"prefactor": "1.8e13, 1.8e13, 1.8e13, 1.8e13 (from vibrations of 2.7, 3.4 and 6.2 THz at the site, and 1.0 and 3.3 THz across the saddle)", "r²SCAN+rVV10": "5.3e-1, 2.8e2, 3.4e5, 1.8e7", "rev-vdW-DF2": "8.1e1, 1.5e4, 6.0e6, 1.7e8", "PBEsol": "1.1e1, 3.0e3, 1.9e6, 6.7e7", "HSE06": "1.4e1, 3.8e3, 2.2e6, 7.6e7", "fastest_over_slowest": "1.5e2, 55, 17, 9.2"}}, "routes_in_r²SCAN+rVV10": {"barrier for hopping, in the easiest direction": "The route runs along [1-210]. On the corrected potential the route has 1 move, of 3.1 Å, and advances by (-2.7, -1.5) Å.", "barrier for hopping, in any other direction": "The route runs across [1-210]. On the corrected potential the route has 2 moves, of 0.8 and 4.2 Å, and advances by (2.3, -4.4) Å."}, "sites_and_saddles_in_r²SCAN+rVV10": {"lowest site": {"nearest_neighbours_A": "2 N at 2.50, 1 Al at 2.77", "height_over_the_clean_slab's_outermost_atom_A": 1.9, "most_displaced_atom_of_the_slab": "Al, by 0.16 Å", "adatom's_Bader_charge_e": 0.81, "adatom's_Hirshfeld_moment_muB": 0.22, "cell's_moment_muB": 1.0, "highest_filled_and_lowest_empty_level_at_the_sampled_k_points_from_the_vacuum_eV": {"r²SCAN+rVV10": [-3.12, -2.19], "HSE06+D3(BJ)": [-3.2, -2.04]}, "atoms_around_the_adatom_A": "Na 0.00 0.00 0.00; N -0.99 -1.35 -1.85; N 1.67 0.07 -1.85; Al 0.05 -0.10 -2.77; N -0.83 1.56 -2.79; Al -2.51 1.50 -1.96; Al 0.15 2.92 -1.96; Al -0.20 -2.92 -2.13; Al 2.54 -1.46 -2.13; Al -2.67 -1.55 -2.63; Al 2.78 1.36 -2.64"}, "saddle of the hop in the easiest direction": {"energy_over_the_lowest_site_eV": 0.041, "nearest_neighbours_A": "1 N at 2.29, 1 Al at 3.14, 1 Al at 3.30, 1 Al at 3.31", "height_over_the_clean_slab's_outermost_atom_A": 2.13, "most_displaced_atom_of_the_slab": "Al, by 0.24 Å", "adatom's_Bader_charge_e": 0.78, "adatom's_Hirshfeld_moment_muB": 0.27, "cell's_moment_muB": 1.0, "highest_filled_and_lowest_empty_level_at_the_sampled_k_points_from_the_vacuum_eV": {"r²SCAN+rVV10": [-3.1, -1.97], "HSE06+D3(BJ)": [-3.26, -1.81]}, "adatom's_rough_share_of_the_motion_along_the_path": 0.99, "atoms_around_the_adatom_A": "Na 0.00 0.00 0.00; N 0.45 -0.81 -2.09; Al -1.09 2.08 -2.09; Al -1.22 -0.97 -2.91; Al 1.51 0.49 -2.91; Al 1.28 -2.36 -2.37; N -2.09 0.71 -2.96; N 0.60 2.15 -2.96; N -2.30 -2.22 -2.10; N 3.15 0.69 -2.11"}, "saddle of the hop in another direction": {"energy_over_the_lowest_site_eV": 0.801, "nearest_neighbours_A": "1 Al at 3.24, 1 Al at 3.39", "height_over_the_clean_slab's_outermost_atom_A": 2.77, "most_displaced_atom_of_the_slab": "Al, by 0.08 Å", "adatom's_Bader_charge_e": 0.57, "adatom's_Hirshfeld_moment_muB": 0.44, "cell's_moment_muB": 1.0, "highest_filled_and_lowest_empty_level_at_the_sampled_k_points_from_the_vacuum_eV": {"r²SCAN+rVV10": [-3.04, -1.95], "HSE06+D3(BJ)": [-3.14, -1.95]}, "adatom's_rough_share_of_the_motion_along_the_path": 0.99, "atoms_around_the_adatom_A": "Na 0.00 0.00 0.00; Al -1.43 -0.28 -2.89; Al 1.28 1.17 -2.92; N 0.26 -0.18 -3.65; N -2.28 1.28 -2.76; N 0.46 2.74 -2.76; N 0.07 -3.11 -2.75; Al 1.15 -1.85 -3.54"}, "other site 1": {"energy_over_the_lowest_site_eV": 0.031, "nearest_neighbours_A": "2 N at 2.45, 1 Al at 2.89, 2 Al at 3.09", "height_over_the_clean_slab's_outermost_atom_A": 1.98, "most_displaced_atom_of_the_slab": "Al, by 0.15 Å", "adatom's_Bader_charge_e": 0.82, "adatom's_Hirshfeld_moment_muB": 0.2, "cell's_moment_muB": 1.0, "highest_filled_and_lowest_empty_level_at_the_sampled_k_points_from_the_vacuum_eV": {"r²SCAN+rVV10": [-2.99, -2.12]}, "atoms_around_the_adatom_A": "Na 0.00 0.00 0.00; N -1.36 -0.67 -1.93; N 1.31 0.76 -1.93; Al -0.29 0.55 -2.82; Al -0.50 -2.26 -2.04; Al 2.16 -0.84 -2.04; N 1.15 -2.15 -2.88; N -1.19 2.23 -2.84; Al 2.43 2.00 -2.72; Al -3.01 -0.91 -2.72"}}, "clean_surface": {"band_edges_on_a_Γ_centred_2x2_mesh_from_the_vacuum_eV": {"r²SCAN+rVV10": [-5.83, -2.68], "HSE06+D3(BJ)": [-6.3, -2.43]}, "the_same_at_the_k_points_of_the_adatom's_runs,_which_can_miss_the_edges": {"r²SCAN+rVV10": [-5.83, -2.68], "HSE06+D3(BJ)": [-6.3, -2.43]}}, "free_atom": {"moment_muB": {"r²SCAN+rVV10": 1.0, "rev-vdW-DF2": 1.0, "PBEsol": 1.0, "HSE06+D3(BJ)": 1.0}}, "run_times": ["r²SCAN+rVV10 relaxation of a clean slab (96 atoms): 56 s on 16 vCPUs (AMD EPYC).", "search for sites and paths on the learned potential PET-MAD-S v1.6.0 (97 atoms): 136 s on 8 vCPUs (AMD EPYC).", "r²SCAN+rVV10 single points that steer the search in the DFT code, 10 runs (97 atoms): 10 to 16 s each on one H100.", "search for sites and paths on the learned potential PET-OMat-S v1.0.0, corrected to the DFT points so far, 6 runs (97 atoms): 129 to 520 s each on 8 vCPUs (AMD EPYC, Intel Xeon).", "r²SCAN+rVV10 points that settle a minimum, and its search for lower states, in the DFT code, 2 runs (97 atoms): 53 to 54 s each on one H100.", "r²SCAN+rVV10 points that settle a saddle, and its search for lower states, in the DFT code, 3 runs (97 atoms): 31 to 55 s each on one H100.", "r²SCAN+rVV10 single point of a clean slab, with the search for lower states, in the DFT code (96 atoms): 42 s on 16 vCPUs (AMD EPYC).", "r²SCAN+rVV10 states of a free atom in the DFT code (1 atoms): 128 s on 8 vCPUs (Intel Xeon).", "r²SCAN+rVV10 single point of a clean slab, for its band edges, in the DFT code (96 atoms): 10 s on one H200.", "r²SCAN+rVV10 single points for the adatom's vibrations in the DFT code, 3 runs (97 atoms): 19 to 21 s each on one H100.", "rev-vdW-DF2 relaxation of a clean slab, 2 runs (96 atoms): 24 to 69 s each on 16 vCPUs (AMD EPYC).", "rev-vdW-DF2 single point of a clean slab, with the search for lower states, in the DFT code (96 atoms): 47 s on 16 vCPUs (AMD EPYC).", "rev-vdW-DF2 states of a free atom in the DFT code (1 atoms): 24 s on 8 vCPUs (AMD EPYC).", "rev-vdW-DF2 points that settle a minimum, and its search for lower states, in the DFT code, 2 runs (97 atoms): 24 to 33 s each on one H100.", "rev-vdW-DF2 points that settle a saddle, and its search for lower states, in the DFT code, 2 runs (97 atoms): 29 to 39 s each on one H100.", "PBEsol relaxation of a clean slab, 2 runs (96 atoms): 17 to 50 s each on 16 vCPUs (AMD EPYC).", "PBEsol single point of a clean slab, with the search for lower states, in the DFT code (96 atoms): 44 s on 16 vCPUs (AMD EPYC).", "PBEsol states of a free atom in the DFT code (1 atoms): 26 s on 8 vCPUs (Intel Xeon).", "PBEsol points that settle a minimum, and its search for lower states, in the DFT code, 2 runs (97 atoms): 22 to 26 s each on one H100.", "PBEsol points that settle a saddle, and its search for lower states, in the DFT code, 2 runs (97 atoms): 22 to 31 s each on one H100.", "HSE06+D3(BJ) single point of a clean slab, with the search for lower states, in the DFT code (96 atoms): 28 s on one H100.", "HSE06+D3(BJ) states of a free atom in the DFT code (1 atoms): 64 s on 8 vCPUs (Intel Xeon).", "HSE06+D3(BJ) single point of a clean slab, for its band edges, in the DFT code (96 atoms): 8 s on one H100.", "HSE06+D3(BJ) single points, with the search for lower states, in the DFT code (97 atoms): 74 s on one H100."]}